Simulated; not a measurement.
{"formula": "Ag2HgGeSe2S2", "space_group": "Fmm2", "property": "refractive index and optical absorption", "method": {"name": "r²SCAN+rVV10 by independent particles, moved to HSE06's gap, without excitons, local fields, phonons or spin–orbit coupling", "program": "dft", "known_error": "In our tests on 54 crystals with direct gaps over 1.2 eV, it missed the refractive index measured below the gap by 3% on average, while Abbe numbers were about a quarter too high, and absorption near the edge was often only half the measured."}, "notes": ["The onsets share the error of HSE06's gap. In our tests on 80 compounds of Cu or Ag, HSE06 missed the measured gap by 0.35 eV on average, and was usually too narrow.", "The remaining notes are on the crystal's structure and ground state.", "The ground state's two gaps alone don't show whether spin–orbit coupling has inverted the bands.", "r²SCAN+rVV10 puts Cu's and Ag's filled d levels too high, so such a compound's gap is typically 0.6 to 1.1 eV too narrow, and can close."], "caution": "Some of these results are doubtful; see the notes after them.", "structure": {"cell": {"a": 8.002, "b": 8.258, "c": 11.813}, "sites": [["Ag", "8b", 0.25, 0.25, 0], ["Hg", "4a", 0, 0, 0.2386], ["Ge", "4a", 0, 0, 0.731], ["Se", "8c", 0, 0.2259, 0.855], ["S", "8d", 0.2242, 0, 0.6176]], "relaxed_in": "r²SCAN+rVV10", "starting_structure": "a calculated one from the Open Quantum Materials Database"}, "values": {"refractive_index_at_long_wavelengths": 2.9, "electronic_permittivity": 8.42, "refractive_index_at_589_nm": 3.08, "refractive_index_at_589_nm_by_polarisation": {"along a": 2.95, "along b": 3.17, "along c": 3.12}, "birefringence_at_long_wavelengths": 0.166, "birefringence_at_589_nm": 0.226, "abbe_number": null, "onset_of_direct_absorption_at_1_per_μm_eV": 0.86, "onset_above_band_gap_eV": 0.04, "onset_of_direct_absorption_at_10_per_μm_eV": 2.12, "direct_absorption_at_589_nm_per_μm": 9.8, "efficiency_of_an_ideal_solar_cell_0.5_μm_thick_by_direct_absorption_percent": 25.4}, "ground_state": {"method": "r²SCAN+rVV10", "program": "dft", "energy_above_hull_meV_per_atom": 26, "magnetic_order": "none"}, "notes_on_the_results": {"notes": ["Every transition is moved up by 0.61 eV, which makes the least direct gap 0.82 eV, as in HSE06. That is also its band gap.", "The transition across r²SCAN+rVV10's least direct gap, at Γ, is allowed: its Kane energy 2|p|²/m is 1.5 eV, as a mean over polarisations (4.5 along a, 0.00 along b and 0.00 along c). Another strong transition lies only 0.06 eV higher, and isn't counted.", "Some polarisation reaches 1 per μm at 0.82 eV, and at 1.13 eV all of them do, a spread of 0.31 eV. By axis, it is first reached at 0.82 eV along a, 0.88 eV along b and 1.13 eV along c.", "Up to 8 eV, the mean ε₂, smoothed, has peaks of 5.2 at 3.2 eV, 7.8 at 4.7 eV and 7.4 at 7.3 eV.", "Light of 589 nm lies above the direct gap, so the index there is the real part of a complex one, which we haven't tested and which can change fast with the wavelength. The mean index doesn't rise from 656 nm to 486, where it is 3.02 and 2.95, so it has no Abbe number.", "Sunlight (AM1.5G) offers 53.4 mA/cm² above the band gap of 0.82 eV, of which a film 500 nm thick on a mirror, with no reflection at its front, absorbs 51.7. With only the radiative loss of a perfect absorber with that gap, a film's efficiency would be 25.4%. That is as uncertain as the absorption near the edge.", "The shift exceeds the gap that it corrects, so the strength of the absorption near the edge is uncertain. If p, d or f levels of Hg form a band edge, spin–orbit coupling mixes them, which can shrink the spread between polarisations."]}, "run_times": {"this_property": ["HSE06 single point with band energies, 2 runs (8 atoms, 75 k-points): 83 s (bands at 4 k-points) and 87 s (bands at 1 k-point) on 16 vCPUs (Intel Xeon).", "HSE06 single point (8 atoms, 75 k-points): 58 s on 16 vCPUs (AMD EPYC).", "r²SCAN+rVV10 single point with independent-particle optics, 2 runs (8 atoms, 192 k-points): 28 s (1 k-point for the optics, 11 empty bands) and 20 min (37 empty bands) on 4 vCPUs.", "Together these used 2.4 vCPU-hours."]}}